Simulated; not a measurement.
{"formula": "Li2CrUSe4", "space_group": "P2/m", "property": "band gap", "method": {"name": "HSE06, without phonons or spin–orbit coupling", "program": "dft", "known_error": "We have no test on such magnets, and in our tests on four magnetic dioxides of actinides HSE06 missed the measured gap by 0.3 eV on average."}, "notes": ["HSE06 can open a false gap in a magnetic chalcogenide, pnictide or intermetallic compound of V, Cr, Fe, Co or Ni that is really a metal, or make a real gap far too wide: in one of our tests three times the measured one.", "HSE06 with spin–orbit coupling isn't set up here for magnets.", "Spin–orbit coupling, which is left out, splits a partly filled f shell, and may change this gap markedly.", "Coordinates of k are in the reciprocal axes of the conventional cell.", "The remaining notes are on the crystal's structure and ground state.", "A partly filled 5f shell has several states in r²SCAN, and a calculation can end in one that is up to 0.1 eV per atom above the lowest, with another gap and another ranking of the magnetic orders.", "The ground state's moments on uranium are the spins alone, without the orbital moments that spin–orbit coupling brings. The real moments on uranium, and their order, may be quite different, or they may vanish.", "r²SCAN puts the filled 5f levels of uranium too high and the empty ones too low, which can close a gap, and then makes its magnetic order unreliable.", "Without a U, r²SCAN can turn an insulating sulfide or selenide with moments into a metal, as r²SCAN did GaV₄S₈ in our tests, though most such metals had no gap in HSE06 either.", "r²SCAN can give a metal moments that are too large, or that the real one lacks, and can choose the wrong order."], "caution": "Some of these results are doubtful; see the notes after them.", "values": {"band_gap_eV": 0.36, "gap_type": "direct", "valence_top_at": "zone-boundary point k = (0.5, 0, −0.5)", "conduction_bottom_at": "zone-boundary point k = (0.5, 0, −0.5)", "least_direct_gap_eV": 0.36, "band_gap_with_spin_orbit_eV": null}, "structure": {"cell": {"a": 6.703, "b": 3.976, "c": 6.824, "beta": 108.52}, "sites": [["Li", "1a", 0, 0, 0], ["Li", "1e", 0.5, 0.5, 0], ["Cr", "1f", 0, 0.5, 0.5], ["U", "1g", 0.5, 0, 0.5], ["Se", "2m", 0.2251, 0, 0.7375], ["Se", "2n", 0.2319, 0.5, 0.2472]], "relaxed_in": "r²SCAN", "starting_structure": "a calculated one from the Alexandria database"}, "ground_state": {"method": "r²SCAN", "program": "dft", "energy_above_hull_meV_per_atom": 45, "band_gap_eV": 0.0, "band_gap_with_spin_orbit_eV": 0.0, "magnetic_order": "ferromagnetic", "kind_of_order_is_decided_in_this_method": false}, "notes_on_the_results": {"notes": ["Both edges belong to the majority spin.", "HSE06's state is the lower of two that were found with the d or f orbitals filled differently, by 5 meV per atom.", "The remaining notes are on the crystal's structure and ground state.", "The magnetic order is undecided, since the lowest states are too close to rank with confidence."]}, "run_times": {"this_property": ["HSE06 single point with band energies, 5 runs (8 atoms, 96 k-points, spin-polarised): from 8.8 min to 19 min (both of those: bands at 9 k-points) on 16 vCPUs, summing to 78 min.", "PBEsol+U single point, with its SCF unconverged (8 atoms, 18 k-points, spin-polarised): 25 s on 4 vCPUs (Intel Xeon).", "PBEsol+U single point, 7 runs (8 atoms, 18 k-points, spin-polarised): 9 to 63 s each on 4 vCPUs (Intel Xeon), summing to 2.9 min.", "PBEsol+U search for the lowest filling of the orbitals (8 atoms, 18 k-points, spin-polarised, light settings): 4.0 min on 4 vCPUs (Intel Xeon).", "Together these used 21 vCPU-hours."]}}